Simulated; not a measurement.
{"formula": "K2SnCl4", "space_group": "Cmmm", "property": "spin–orbit splittings at the band edges", "method": {"name": "r²SCAN with spin–orbit coupling", "program": "dft", "known_error": "In our tests on 11 semiconductors with no atom heavier than tellurium, r²SCAN's split-off energies were typically 5% under the measured ones (in Carrier and Wei, arXiv:cond-mat/0403409), while its gaps are usually too narrow, and its spin splittings have had only one test against measurement (Sakano et al., arXiv:1205.3005)."}, "notes": ["The bands, and so the gap, were made self-consistent with spin–orbit coupling, with no atom moved.", "The crystal has an inversion, which with time reversal keeps every level twofold, so no band's spins are split.", "Coordinates of k are in the reciprocal axes of the conventional cell.", "The remaining notes are on the crystal's structure and ground state.", "The crystal lies 48 meV per atom above another structure of this formula, one built by analogy with a form of K₂SrCl₄, in space group Cc.", "The gap of a halide in r²SCAN+rVV10 is typically 25 to 35% too narrow, by our tests."], "values": {"r²SCAN_gap_without_the_coupling_eV": 3.17, "r²SCAN_gap_with_the_coupling_eV": 3.12, "valence_top_at": "zone-boundary point k = (0, 0, 0.5)", "conduction_bottom_at": "zone-boundary point k = (0.5, 0.5, 0)", "valence_spin_splitting_meV": 0, "valence_spin_splitting_coefficient_α_eV_Å": 0, "conduction_spin_splitting_meV": 0, "conduction_spin_splitting_coefficient_α_eV_Å": 0}, "structure": {"cell": {"a": 8.923, "b": 12.428, "c": 4.285}, "sites": [["K", "4e", 0.25, 0.25, 0], ["Sn", "2c", 0.5, 0, 0.5], ["Cl", "4g", 0.2855, 0, 0], ["Cl", "4j", 0, 0.2723, 0.5]], "relaxed_in": "r²SCAN+rVV10", "starting_structure": "a calculated one from the Alexandria database"}, "ground_state": {"method": "r²SCAN+rVV10", "program": "dft", "energy_above_hull_meV_per_atom": 48, "magnetic_order": "none"}, "notes_on_the_results": {"notes": ["Without the coupling, neither edge is a threefold level that lies clear of the other bands, so no split-off energy is given."]}, "run_times": {"this_property": ["r²SCAN single point, 2 runs (7 atoms): 13 s (54 k-points) and 16 s (150 k-points) on 4 vCPUs (Intel Xeon).", "r²SCAN single point with band energies, 2 runs (7 atoms, 54 k-points): 18 s (bands at 73 k-points) and 20 s (bands at 37 k-points) on 4 vCPUs (Intel Xeon).", "r²SCAN+SOC single point with band energies (7 atoms, 54 k-points, with a search for the band edges over many further k-points): 14 s on 16 vCPUs (Intel Xeon).", "Together these used 8.2 vCPU-minutes."]}}